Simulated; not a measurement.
{"formula": "MnI2", "space_group": "P-3m1", "property": "relaxed structure and ground state", "method": {"name": "PBE", "program": "dft", "in_general": "The crystal is relaxed with density functional theory in a plane-wave PAW code, using PBE, a GGA functional, with spin. DFT starts from a learned potential's guess (PET-MAD or PET-OMat) where that lies near the starting structure, and from the starting structure too where the guess goes far. A few collinear magnetic orders are tried wherever a moment survives, and the relaxation keeps the starting symmetry unless such an order lowers it. All this is at 0 K, for perfectly ordered crystals, without zero-point energy, spin–orbit coupling, a Hubbard U or long-range dispersion forces.", "caveats": ["Spin–orbit coupling, which is left out, may narrow this gap. In our tests on 207 iodides, pooled over methods from PBE and r²SCAN to hybrids and G₀W₀, it took 0.2 eV off the gap in the median, and up to 0.5."]}, "caution": "Some of these results are doubtful; see the notes after them.", "structure": {"cell": {"a": 4.152, "c": 7.765}, "sites": [["Mn", "1a", 0, 0, 0], ["I", "2d", "1/3", "2/3", 0.2119]], "relaxed_in": "PBE", "starting_structure": "a calculated one from the Materials Project", "before_relaxation": {"space_group": "P-3m1", "cell": {"a": 4.169, "c": 7.146}, "sites": [["Mn", "1a", 0, 0, 0], ["I", "2d", "1/3", "2/3", 0.2309]]}}, "values": {"volume_Å3_per_atom": 38.65, "density_g_per_cm3": 4.42, "formation_energy_eV_per_atom": -0.438, "band_gap_eV": 1.62, "least_direct_gap_eV": 1.65, "magnetic_order": "antiferromagnetic", "net_spin_moment_μB_per_formula_unit": 0.0, "largest_atomic_spin_moment_μB": 4.42}, "measured": ["Measured at an unlisted temperature: a = 4.160 Å and c = 6.820 Å (Wyckoff, Crystal Structures, volume 1, 1963; COD 9009110). The relaxed volume is 13.4% larger. Only the cell is compared, since that entry's coordinates are uncertain."], "notes_on_the_results": {"notes": ["Relaxed MnI₂: space group P-3m1, 3 atoms in the primitive cell, 38.65 Å³ per atom, 4.42 g/cm³", "Neighbours: Mn has 6 I at 2.91 Å [MnI₆ octahedron]. I has 3 Mn at 2.91 Å.", "The strongest bonds, judged by their lengths, form layers, and the shortest contact between those is I–I at 5.08 Å.", "Formation energy: −0.438 eV per atom, from α-Mn (space group I-43m, taken as ferrimagnetic, unlike the real metal) and solid I₂ (space group Cmce).", "Magnetism: antiferromagnetic, with no net moment. Spins are opposed in 2/3 of the Mn–Mn pairs at 4.15 Å. The spins form (110) layers 2.1 Å apart, two up and two down. The moments within atomic spheres, whose radii are about 0.4 of each atom's shortest bond and so grow with it, are Mn ±4.42 μB.", "This is the lowest state found from ten collinear starts. On the structure relaxed from parallel spins, rougher runs with fewer k-points give the states these energies in meV per Mn, by the share of Mn–Mn pairs that are opposed: this order (2/3 at 4.16 Å, 1/3 at 7.21 Å and none at 7.77 Å), −16.6; 2/3 at 4.16 Å, 1/3 at 7.21 Å and all at 7.77 Å, −16.6; 2/3 at 4.16 Å, 2/3 at 7.21 Å and none at 7.77 Å, −14.5; 2/3 at 4.16 Å, 2/3 at 7.21 Å and all at 7.77 Å, −14.3; parallel, 0. With each relaxed and with the full k-points, this state lies 17.3 meV per Mn below parallel spins. The list leaves out further states, from −0.9 up.", "By our own fit to the orders' energies, the Mn–Mn pairs at 4.16 Å favour opposed spins, yet this order has 1/3 of them parallel. So a non-collinear order, which this search leaves out, is likely to be lower.", "This order strains the crystal by up to 0.2% and shifts atoms by up to 0.02 Å, which is averaged out in the structure above.", "Band gap (PBE): 1.62 eV, indirect. The least direct gap is 1.65 eV. That is in the zone of the magnetic cell, which is 4 times as large as the crystal's primitive cell and folds its bands. Spin–orbit coupling, which is left out, may narrow this gap. In our tests on 207 iodides, pooled over methods from PBE and r²SCAN to hybrids and G₀W₀, it took 0.2 eV off the gap in the median, and up to 0.5."]}, "run_times": {"this_calculation": ["PBE single point, 15 runs (spin-polarised): from 3 s (3 atoms, 72 k-points, light settings) to 17 s (12 atoms, 48 k-points, light settings) on 4 vCPUs, summing to 83 s.", "PBE relaxation, 6 runs (spin-polarised): from 4 s (3 atoms, 108 k-points, 2 steps) to 14 s (3 atoms, 375 k-points, 4 steps) on 4 vCPUs, summing to 54 s.", "PBE relaxation, 2 runs (spin-polarised): 14 s (12 atoms, 144 k-points, 4 steps) and 26 s (6 atoms, 288 k-points, 8 steps) on 16 vCPUs.", "PBE single point with band energies, 3 runs (12 atoms, 144 k-points, spin-polarised): from 17 s (bands at 60 k-points) to 28 s (bands at 66 k-points) on 16 vCPUs, summing to 67 s.", "Together these used 38 vCPU-minutes."]}}